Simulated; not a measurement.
{"formula": "Cd3PI2Br", "space_group": "Pm", "property": "band gap under pressure", "method": {"name": "r²SCAN+rVV10, from cells of slightly less and more volume with the shape and atoms relaxed, at 0 K", "program": "dft", "known_error": "In our tests of r²SCAN on nine mostly stiff crystals without moments, the gap's dE/d ln V was on average 1.0 eV from the measured one and its dE/dP 7 meV per GPa, though a soft crystal's error per GPa can be many times that."}, "notes": ["The slopes leave out spin–orbit coupling, which can change them.", "The remaining notes are on the crystal's structure and ground state.", "The gap in r²SCAN+rVV10 is typically 20 to 30% too narrow, by our tests."], "caution": "Some of these results are doubtful; see the notes after them.", "structure": {"cell": {"a": 7.127, "b": 4.41, "c": 7.592, "beta": 90.94}, "sites": [["Cd", "1a", 0, 0, 0], ["Cd", "1a", 0.4608, 0, 0.7373], ["Cd", "1b", 0.017, 0.5, 0.5807], ["P", "1a", 0.1155, 0, 0.6958], ["I", "1a", 0.6182, 0, 0.0803], ["I", "1b", 0.1465, 0.5, 0.2116], ["Br", "1b", 0.6207, 0.5, 0.5719]], "relaxed_in": "r²SCAN+rVV10", "starting_structure": "a calculated one, made by putting other elements into a structure from the Materials Project or the Crystallography Open Database and relaxing it with the learned potential PET-OMat"}, "values": {"gap_slope_with_pressure_meV_per_GPa": 8.7, "gap_slope_with_log_volume_eV": -0.16, "least_direct_gap_slope_with_log_volume_eV": -0.16, "hydrostatic_bulk_modulus_GPa": 18.5}, "ground_state": {"method": "r²SCAN+rVV10", "program": "dft", "energy_above_hull_meV_per_atom": 32, "band_gap_eV": 1.68, "band_gap_with_spin_orbit_eV": 1.64, "magnetic_order": "none"}, "notes_on_the_results": {"notes": ["With 2% less and more volume (steps of 0.02 in ln V), and the shape and atoms relaxed, the pressure changes by +0.39 and −0.36 GPa, which is a bulk modulus of 18.5 GPa. Each 1% of volume changes a by 0.28%, b by 0.11% and c by 0.59%, and the angles too.", "The r²SCAN+rVV10 gap changes by +1 meV when squeezed and by −5 meV when stretched, so dE/d ln V is −0.16 eV and dE/dP is 8.7 meV per GPa. The two sides differ, so that slope is rough.", "The gap stays direct, so the least direct gap has nearly the same slope.", "A slope of under 1 eV in the volume is within the method's error, so even its sign is unsure."]}, "run_times": {"this_property": ["r²SCAN+rVV10 relaxation in a fixed cell, 9 runs (7 atoms, 168 k-points): from 16 s (3 steps) to 54 s (5 steps) on 16 vCPUs (Intel Xeon), summing to 4.6 min.", "r²SCAN+rVV10 single point with band energies, 3 runs (7 atoms, 48 k-points, bands at 44 k-points): 25 s each on 4 vCPUs (Intel Xeon), summing to 75 s.", "Together these used 79 vCPU-minutes."]}}